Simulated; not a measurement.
{"formula": "Co2C", "space_group": "Pnnm", "property": "phonon-limited electrical resistivity", "method": {"name": "An attempt at harmonic phonons and their coupling to the electrons by linear response in r²SCAN, without spin–orbit coupling, and then at the Boltzmann equation, whose result our own script scales to the converged plasma energy", "program": "dft", "known_error": "In our tests it gave 0.35 to 1.6 times the measured resistivities of 37 compounds, and typically 0.85 times."}, "notes": ["Spin fluctuations are left out, and if they are strong here they would add to the resistivity.", "The remaining notes are on the crystal's structure and ground state.", "r²SCAN puts the magnetic metals Cr, Fe and Co too low in energy beside many of their compounds, so one that has been made can seem unstable, most of all where that element is among its competing phases.", "r²SCAN can give a metal moments that are too large, or that the real one lacks, and can choose the wrong order."], "caution": "Some of these results are doubtful; see the notes after them.", "structure": {"cell": {"a": 4.293, "b": 4.41, "c": 2.855}, "sites": [["Co", "4g", 0.2591, 0.3469, 0], ["C", "2a", 0, 0, 0]], "relaxed_in": "r²SCAN", "starting_structure": "a measured one from the Crystallography Open Database"}, "values": {"resistivity_300K_microohm_cm": null}, "ground_state": {"method": "r²SCAN", "program": "dft", "energy_above_hull_meV_per_atom": 251, "magnetic_order": "antiferromagnetic"}, "notes_on_the_results": {"notes": ["No value is given. The ground state has moments, which a run in PBEsol didn't keep, and this calculation is of the crystal without them.", "The run's numbers follow all the same. They may be far off.", "The DFT code relaxed the crystal again in r²SCAN, where its volume is 1.5% smaller and its cell's proportions change by 3%. Linear response gave its harmonic phonons and their coupling to the electrons, on a mesh that stands for a supercell 11 Å wide. The electrons' smearing of 0.4 eV, with which the phonons were calculated, can hide a weak charge-density wave. For the sums over the Fermi surface, the phonons and their coupling were interpolated onto a much denser mesh.", "By the Boltzmann equation, phonons give a perfect crystal 12.2 μΩ cm at 300 K, as the inverse of its mean conductivity. It is 17.5 along a, 7.84 along b and 16.5 along c.", "Carriers, in r²SCAN: a plasma energy of 3.72 eV, 0.85 states per eV per atom at the Fermi level, and a root mean square speed of 0.24 × 10⁶ m/s. The plasma energy is a root mean square over directions. It is 3.28 along a, 4.59 along b and 3.11 along c.", "Scattering: λ = 0.17, and λ_tr = 0.18 with each collision counted by how much it turns the current. Half of λ_tr comes from phonons under 26.5 meV. The lifetime, by Drude's formula, is 28.9 fs.", "In μΩ cm, the resistivity is 1207 λ_tr over the square of the plasma energy in eV, times 0.84 for how fully 300 K excites the phonons, and times 0.95 for the rest: the current favours the states that scatter least, and the bands change within kT of the Fermi level. With only the temperature and the phonons' excitation changed, as in Ziman's formula, it rises by 0.427% per K at 300 K, and falls to 1.2 μΩ cm at 77 K, where that formula errs high. Half of the resistivity at 77 K comes from phonons under 19.6 meV.", "The mean free path, weighted by the current, is 8.69 nm. A square wire 8 nm wide along b, the best of three directions at right angles, would have 16.1 μΩ cm, if its walls scatter every electron diffusely. Wires in other directions may differ: in our two tests on cubic metals, they gave up to 7% more in NiAl, and about twice as much in ReO₃.", "By Drude's formula, the resistivity is scaled from the plasma energy on the Fermi surface's mesh to the converged one. The mean free path isn't scaled, and its change with the mesh isn't given. With an eighth of the points on the mesh for the Fermi surface, the resistivity comes out 4% higher, and changes by up to 5% along single directions, and the wire's differs by 2%. That is usually mostly the coarser mesh's own error, and no error bar. The full mesh's density of states is within 3% of the converged one. The phonons' own mesh wasn't refined. At q = (0, 0.5, 0), q = (0, 0.5, 0.5), q = (0.5, 0, 0), q = (0.5, 0, 0.5), q = (0.5, 0.5, 0) and q = (0.5, 0.5, 0.5) in the reciprocal axes of the cell that is given, where a distortion would double the primitive cell, the phonons are merely interpolated, so an instability there could be missed."]}, "run_times": {"this_property": ["r²SCAN single point, 2 runs (6 atoms): 6 s (160 k-points) and 18 s (1,536 k-points) on 4 vCPUs.", "r²SCAN relaxation (6 atoms, 648 k-points, 9 steps): 27 s on 4 vCPUs (Intel Xeon).", "r²SCAN DFPT electron–phonon coupling with its ground state, Boltzmann resistivity and Eliashberg equations (6 atoms, 972 k-points, 36-point q-mesh, 18,432-point fine k- and q-mesh): 3.2 h on 60 vCPUs (Intel Xeon).", "Together these used 190 vCPU-hours."]}}